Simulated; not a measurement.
{"formula": "Y2W3O12", "space_group": "Pbcn", "property": "point defect", "of": {"defect": "interstitial W"}, "method": {"name": "r²SCAN supercell at one k-point, searched from several starting structures in PBEsol, corrected for its size, and set against HSE06's band edges", "program": "VASP 6.6.1, with our DFT code for the band edges and the permittivity, and pydefect 0.10.1 for the correction", "known_error": "This sort of defect wasn't checked systematically, but donors' levels deeper than 0.1 eV were 0.4 eV from measured ones on average, and anion vacancies' 0.6 eV; formation energies were 0.5 eV off for Schottky and Frenkel pairs, nearly all in halides, and a like calculation of neutral oxygen vacancies was 0.8 eV off."}, "notes": ["Charges from +6 to −2 were calculated, in a supercell of 68 atoms whose images lie 10.1 Å apart. There, at one mean-value k-point, away from Γ, VASP relaxed 23 defect structures with PBEsol, and then, with r²SCAN, the best at each charge that the defect held. A relaxation stops, often at its first step in the second functional, once it is predicted to gain under 4 meV more in the first or 8 meV in the second, and that gain is counted. One that runs out of steps may have up to 50 meV left. The size correction (after Kumagai and Oba) uses a static permittivity of 5.9 to 6.3 by axis.", "The band edges are HSE06's, by our DFT code, 6.2 eV apart. Aligned by the mean electrostatic potential, HSE06's valence-band top lies 0.71 eV below r²SCAN's, and its conduction-band bottom 0.42 eV above r²SCAN's, whose gap is 5.02 eV with the supercell's settings. These values leave out spin–orbit coupling, which narrows the ground state's gap by 0.02 eV. Unless it is said below, a deep level stays put while those edges move, so its depth changes by that edge's shift.", "Each charge's spin was chosen in PBEsol, at a k-point that splits degenerate levels, so a higher one may be the true one. Only its likeliest places were calculated, so a lower one may have been missed. Only the nearest neighbours are listed, so longer bonds may be left out.", "The remaining notes are on the crystal's structure and ground state.", "A real form can lie above another if it is made at high pressure or temperature. DFT can also misrank two forms, as r²SCAN puts rutile above anatase, and hcp Co above bcc.", "In a wide-gap oxide of Ti, V, Nb, Ta, Mo or W, the gap in r²SCAN is typically 0 to 15% below the measured edge of absorption, by our tests."], "caution": "Some of these results are doubtful; see the notes after them.", "values": {"stable_charges": null, "transition_levels": null, "formation_energy_with_fermi_level_at_valence_band_top_eV": null, "formation_energy_with_fermi_level_in_mid_gap_eV": null}, "structure": {"cell": {"a": 14.05, "b": 10.05, "c": 10.158}, "sites": [["Y", "8d", 0.1179, 0.2508, 0.032], ["W", "4c", 0, 0.5256, 0.25], ["W", "8d", 0.143, 0.1085, 0.3844], ["O", "8d", 0.0329, 0.1802, 0.431], ["O", "8d", 0.0616, 0.3727, 0.8646], ["O", "8d", 0.0831, 0.4232, 0.1662], ["O", "8d", 0.139, 0.0658, 0.9121], ["O", "8d", 0.1627, 0.1394, 0.2145], ["O", "8d", 0.236, 0.18, 0.4794]], "relaxed_in": "r²SCAN", "starting_structure": "a calculated one from the Materials Project"}, "ground_state": {"method": "r²SCAN", "program": "our DFT code", "energy_above_hull_meV_per_atom": 17, "magnetic_order": "none"}, "notes_on_the_results": {"notes": ["The defect's levels aren't settled, since at a charge of +6 and +4 the whole cell rearranged. Started from the same rearrangement, the perfect supercell gains nothing that matters in PBEsol, so the rearrangement is the defect's own, and reaches too far for this cell.", "The study goes on without counting those runs of the defect, so none of the numbers below is settled. That leaves no calculated state at a charge of +6, though one there may be stable. It may lie far lower, so any formation energy below may be far too high, and any charge beyond those that were calculated is a guess. As the Fermi level rises through the gap, the defect's charge goes from +5 to +4, then +3, then +2, then +1, then −1, then −2. (+5/+4) lies 0.52 eV above the valence-band top and 5.64 eV below the conduction-band bottom. (+4/+3) lies 1.34 eV above the valence-band top and 4.82 eV below the conduction-band bottom. (+3/+2) lies 2.19 eV above the valence-band top and 3.97 eV below the conduction-band bottom. (+2/+1) lies 3.78 eV above the valence-band top and 2.37 eV below the conduction-band bottom. (+1/−1) lies 4.68 eV above the valence-band top and 1.47 eV below the conduction-band bottom. It takes more than one electron at once (negative U), and there the charge 0 lies 0.28 eV higher. (−1/−2) lies 5.24 eV above the valence-band top and 0.92 eV below the conduction-band bottom.", "At a charge of +4, it has 5 O at 1.81 to 2.01 Å, and 2 O atoms have moved 1.0 to 1.1 Å towards it. At a charge of +3, with one unpaired electron and 80% of the atoms' spin on one W, it has 5 O at 1.93 to 2.19 Å, and 4 O atoms have moved 0.7 to 0.9 Å towards it. At a charge of +5, with one unpaired electron and 63% of the atoms' spin on one W, it has 5 O at 1.81 to 2.04 Å, and 2 O atoms have moved 1.0 to 1.1 Å towards it. At a charge of +2, with two unpaired electrons and 85% of the atoms' spin on one W, it has 5 O at 1.98 to 2.22 Å, and 4 O atoms have moved 0.7 to 0.8 Å off their sites. At a charge of +1, with three unpaired electrons and 87% of the atoms' spin on one W, it has 4 O at 2.07 to 2.13 Å.", "Formation energy, not settled: 5.13 eV with the Fermi level in mid-gap (−5.06 eV at the valence-band top and 5.05 eV at the conduction-band bottom), under the conditions of growth that favour the defect most, with a chemical potential, counted from the element at 0 K, of −1.92 eV for W, in equilibrium with solid Y₂WO₆ from the Materials Project and solid W₉O₂₆ (structure by analogy). Under the conditions that favour it least, it costs 4.05 eV more. Where the energy is below zero, the defect would form until it had moved the Fermi level.", "At a charge of +1 the defect can capture a hole from the valence-band top, which frees 3.78 eV. Its luminescence isn't settled, since its levels aren't, so these numbers are only for information. The atoms then move, by 10.5 amu^½ Å in mass-weighted distance, and give 1.32 eV to phonons, so the emission peaks at 2.47 eV. Of that relaxation, 0.39 eV is the correction for the cell's size, mostly for the ions' polarisation beyond it. The motion and its forces are only those within the cell. By the forces that set off that motion, the phonons' mean energy is 51 meV, and so the Huang–Rhys factor is 26. That makes the band 0.61 eV wide at half its height in the cold, and 0.70 eV at 300 K. The two states' parabolas cross 1.2 eV up, which is the classical barrier to capture without light. Any error in HSE06's gap passes into these energies.", "At a charge of +6 and +4 at least one starting structure didn't settle, or rearranged the whole cell, and is left out. Where W has a partly filled d or f shell, its levels are less sure, since r²SCAN misplaces such a shell. At a charge of +5 the correction for the cell's size is 6.4 eV. It takes the charge as a point, and hasn't been tested here at so high a charge, so what rests on that state is less sure than usual.", "These further numbers aren't settled. States at a charge of +6 and +4 aren't counted, since the whole cell rearranged. If they are counted, then by r²SCAN's own states, at +6, +5, +4, +3, +2, +1, 0, −1 and −2, (+6/+4) lies 0.04 eV above the valence-band top, and (+4/+2) lies 2.32 eV above the valence-band top.", "The remaining notes are on the crystal's structure and ground state.", "The crystal lies 17 meV per atom above another structure of this formula, one built by analogy in space group C2/c."]}, "run_times": {"this_property": ["Our DFT code, r²SCAN single point (68 atoms, 8 k-points): 15 s on 16 vCPUs (AMD EPYC).", "Our DFT code, HSE06 single point with band energies (68 atoms, 4 k-points, bands at 3 k-points): 12 min on 32 vCPUs (AMD EPYC).", "Our DFT code, r²SCAN single point with band energies (68 atoms, 18 k-points, bands at 4 k-points): 21 s on 16 vCPUs (AMD EPYC).", "Our DFT code, r²SCAN DFPT Γ-point phonons, permittivity and Born charges with their ground state (68 atoms, 8 k-points, further k-points of its own for the field's response): 7.8 min on 16 vCPUs (AMD EPYC).", "pydefect, finite-size charge corrections, 30 runs: 2 to 4 s each on 4 vCPUs, summing to 89 s.", "Its runs, timed or not, include those on the perfect crystal, and any on an element, but not those behind its hull of competing phases."]}}